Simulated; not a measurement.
{"formula": "TiFeNiZn", "space_group": "F-43m", "property": "relaxed structure and formation energy", "method": {"name": "r²SCAN", "program": "dft", "known_error": "On magnetic metals in our tests, it missed measured formation enthalpies by 0.08 eV per atom and volumes by 2% on average. Its competing phases and elements may have used any of our builds. Put on one zero, their energies agreed within 0.13 meV per atom in nine of ten, but about one magnetic run in fifty ended in another state."}, "notes": ["A learned potential took the relaxation's first steps, and DFT finished it. No distortion of lower symmetry was looked for, except any that an order of spins or orbitals brings, so the crystal may be unstable against one.", "The hull is built from a list of measured and predicted phases of these elements, in the same method. Most of those were relaxed by a learned potential and then loosely by DFT, which in a few left the potential's cell as it was.", "In our tests the cohesive energies of 22 transition metals missed by 0.4 eV per atom on average, and a compound carries its elements' errors in proportion.", "The states at the Fermi level are averaged over about 0.1 eV.", "Our list of phases has no other structure of this formula, so none was compared.", "r²SCAN puts the magnetic metals Cr, Fe and Co too low in energy beside many of their compounds, so one that has been made can seem unstable, most of all where that element is among its competing phases. In our tests, the formation energies of CoSb, Co₂P, Zr₂Co, HfCo₂, FeGe, FeSi and Cr₃Si lay about 0.1 to 0.2 eV per atom above measured ones, but those of Pt's alloys with Cr or Fe (CrPt₃, FePt, FePt₃ and Fe₃Pt) lay about as far below.", "r²SCAN can give a metal moments that are too large, or that the real one lacks, and can choose the wrong order."], "caution": "Some of these results are doubtful; see the notes after them.", "structure": {"cell": {"a": 5.853}, "sites": [["Ti", "4a", 0, 0, 0], ["Fe", "4c", 0.25, 0.25, 0.25], ["Ni", "4d", 0.75, 0.75, 0.75], ["Zn", "4b", 0.5, 0.5, 0.5]], "relaxed_in": "r²SCAN", "before_relaxation": {"source": "a calculated one from the Open Quantum Materials Database", "space_group": "F-43m", "cell": {"a": 5.806}, "sites": [["Ti", "4a", 0, 0, 0], ["Fe", "4c", 0.25, 0.25, 0.25], ["Ni", "4d", 0.75, 0.75, 0.75], ["Zn", "4b", 0.5, 0.5, 0.5]]}}, "values": {"formation_energy_eV_per_atom": -0.194, "energy_above_hull_meV_per_atom": 109, "cohesive_energy_eV_per_atom": 4.06, "band_gap_eV": 0.0, "states_at_fermi_level_per_eV_per_atom": 0.61, "unenhanced_sommerfeld_coefficient_mJ_per_K2_per_mol_of_atoms": 1.43, "density_g_per_cm3": 7.54, "volume_Å3_per_atom": 12.53, "magnetic_order": "antiferromagnetic", "kind_of_order_is_decided_in_this_method": true, "net_moment_μB_per_formula_unit": 0.0, "dimensions_of_bonding": 3, "is_polar": false, "nearest_neighbours_Å": {"Fe–Zn": 2.53, "Ti–Fe": 2.53, "Ti–Ni": 2.53}, "neighbours": {"Ti": "4 Ni at 2.53 Å, 4 Fe at 2.53 Å and 6 Zn at 2.93 Å", "Fe": "4 Ti at 2.53 Å, 4 Zn at 2.53 Å and 6 Ni at 2.93 Å", "Ni": "4 Ti at 2.53 Å, 4 Zn at 2.53 Å and 6 Fe at 2.93 Å", "Zn": "4 Fe at 2.53 Å, 4 Ni at 2.53 Å and 6 Ti at 2.93 Å"}, "lowest_mixture_of_other_formulas": [{"formula": "TiNi2Zn", "space_group": "Fm-3m", "share_of_atoms": 0.434, "formation_energy_eV_per_atom": -0.41, "structure_is_from": "the Materials Project"}, {"formula": "TiFe2", "space_group": "Fd-3m", "share_of_atoms": 0.375, "formation_energy_eV_per_atom": -0.218, "structure_is_by_analogy": true}, {"formula": "Ni16Zn53", "space_group": "Cmce", "share_of_atoms": 0.141, "formation_energy_eV_per_atom": -0.201, "structure_is_from": "the Materials Project"}, {"formula": "TiZn2", "space_group": "P6_3/mmc", "share_of_atoms": 0.049, "formation_energy_eV_per_atom": -0.29, "structure_is_from": "the Materials Project"}], "energy_above_that_mixture_meV_per_atom": 109}, "notes_on_the_results": {"notes": ["The formation energy is relative to ω-Ti (lower in r²SCAN than its usual form), ferromagnetic bcc Fe, ferromagnetic fcc Ni and hcp Zn.", "The TiFe₂ in the mixture lies 7 meV per atom below a measured form, which is in space group P6_3/mmc (COD 1539904).", "In its magnetic order, a distortion strains the crystal by up to 1.8%, which is averaged out in the structure that is given."]}, "run_times": {"relaxation_and_ground_state": ["The learned potential PET-OMat, first guess at the structure, which DFT may not use (4 atoms): 12 s on 4 vCPUs (AMD EPYC).", "r²SCAN single point, 4 runs (spin-polarised): from 9 s (4 atoms, 6×6×6 k-mesh) to 60 s (8 atoms, 256 k-points, light settings) on 4 vCPUs, summing to 2.0 min.", "r²SCAN relaxation (4 atoms, 9×9×9 k-mesh, spin-polarised, 8 steps): 31 s on 4 vCPUs (Intel Xeon).", "r²SCAN relaxation, 2 runs (spin-polarised): 14 s (8 atoms, 392 k-points, 5 steps) and 38 s (4 atoms, 16×16×16 k-mesh, 7 steps) on 16 vCPUs.", "r²SCAN single point, 9 runs: from 5 s (4 atoms, 9×9×9 k-mesh, light settings) to 61 s (16 atoms, 216 k-points, spin-polarised, light settings) on 4 vCPUs, summing to 3.4 min.", "r²SCAN single point with band energies (8 atoms, 864 k-points, bands at 207 k-points, spin-polarised): 28 s on 16 vCPUs (Intel Xeon).", "Together these used 46 vCPU-minutes."]}}